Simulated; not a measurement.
{"formula": "LiIn", "space_group": "Fd-3m", "property": "the elastic constants, and the bulk, shear and Young's moduli, in a hybrid", "method": {"name": "small strains in a hybrid, starting from the crystal as relaxed in B3LYP", "program": "dft", "run_in": "B3LYP", "as_run": ["The DFT code strained the relaxed crystal in B3LYP. Its stresses are corrected for a coarse k-mesh by runs of r²SCAN. r²SCAN has next to no gap there, so that correction is rough. With unscreened exchange a metal's shear constants may be further off."], "in_general": "The crystal is strained slightly along each independent direction, in the hybrid that relaxed it and its own magnetic order. Each cell's atoms are relaxed on a coarse k-mesh, and r²SCAN's change of stress on a fine one corrects for that, except in a magnetic or correlated insulator, or where a strain nearly closes r²SCAN's gap. The moduli are Hill's means at 0 K. The DFT code relaxes the crystal and each strained cell's atoms, and gives the stresses. Our own scripts combine them and fit the constants."}, "caution": "Some of these results are doubtful; see the notes after them.", "values": {"bulk_modulus_in_GPa": 32, "shear_modulus_in_GPa": 10, "Young's_modulus_in_GPa": 27}, "structure": {"origin_choice": 2, "cell": {"a": 6.917}, "sites": [["Li", "8a", 0.125, 0.125, 0.125], ["In", "8b", 0.375, 0.375, 0.375]], "relaxed_in": "B3LYP", "starting_structure": "a measured one from the Crystallography Open Database"}, "notes_on_the_results": {"notes": ["The DFT code strained the relaxed crystal in B3LYP. Its stresses are corrected for a coarse k-mesh by runs of r²SCAN. r²SCAN has next to no gap there, so that correction is rough. With unscreened exchange a metal's shear constants may be further off.", "Elastic constants in GPa (atoms relaxed under strains of about 2%): C₁₁ = 34.9, C₁₂ = 31.0, C₄₄ = 24.6.", "A polycrystal, by Hill's mean: bulk modulus 32.3 GPa, shear modulus 10.0 GPa, Young's modulus 27.1 GPa, Poisson's ratio 0.36. The crystal is so anisotropic that the mean is only a rough guide, since Reuss's and Voigt's bounds put the shear modulus between 4.4 and 15.5 GPa.", "With 512 k-points on the coarse mesh in place of 343, the bulk and shear moduli are 32.7 and 11.3 GPa, and single strains' stiffnesses move by up to 47%.", "Held at the hybrid's lattice and not its own, and with its atoms relaxed, r²SCAN gives a bulk modulus of 32.4 GPa and a shear modulus of 16.6 GPa."], "on_the_method": {"caveats": ["With 512 k-points on the coarse mesh in place of 343, the bulk and shear moduli are 32.7 and 11.3 GPa, and single strains' stiffnesses move by up to 47%."]}}, "run_times": {"this_calculation": ["r²SCAN relaxation in a fixed cell for the elastic constants, 3 runs (4 atoms, 15×15×15 k-mesh): from 3 s (1 step) to 28 s (3 steps) on 16 vCPUs (Intel Xeon), summing to 48 s.", "B3LYP relaxation in a fixed cell for the elastic constants, 2 runs (4 atoms, 7×7×7 k-mesh, 4 steps): 74 s to 2.0 min each on 16 vCPUs.", "r²SCAN single point for the elastic constants, 6 runs (4 atoms): from 4 s (7×7×7 k-mesh) to 23 s (15×15×15 k-mesh) on 4 vCPUs, summing to 60 s.", "B3LYP single point for the elastic constants, 2 runs (4 atoms, 8×8×8 k-mesh): 47 to 56 s each on 16 vCPUs.", "Together these used 96 vCPU-minutes."]}}